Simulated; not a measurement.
{"formula": "ZnInF5", "space_group": "C2/c", "property": "relaxed structure and formation energy", "method": {"name": "r²SCAN", "program": "dft", "known_error": "On oxides and halides in our tests, it missed measured formation enthalpies by 0.07 eV per atom and volumes by 1% on average. Its competing phases and elements may have used any of our builds. Put on one zero, their energies agreed within 0.13 meV per atom in nine of ten, but about one magnetic run in fifty ended in another state."}, "notes": ["The hull is built from a list of measured and predicted phases of these elements, in the same method. Most of those were relaxed by a learned potential and then loosely by DFT, which in a few left the potential's cell as it was.", "A label such as F1 counts that element's sites, in the structure's order.", "The formation energy is relative to hcp Zn, tetragonal In and F₂ molecules.", "Our list of phases has no other structure of this formula, so none was compared.", "The gap of a halide in r²SCAN is typically 25 to 35% too narrow, by our tests."], "values": {"formation_energy_eV_per_atom": -2.651, "energy_above_hull_meV_per_atom": 62, "cohesive_energy_eV_per_atom": 3.83, "band_gap_eV": 4.02, "gap_is_direct": true, "least_direct_gap_eV": 4.02, "density_g_per_cm3": 4.68, "volume_Å3_per_atom": 13.94, "magnetic_order": "none", "dimensions_of_bonding": 3, "is_polar": false, "nearest_neighbours_Å": {"Zn–F": 1.91, "In–F": 2.05}, "neighbours": {"Zn": "5 F (2 at 1.91, 2 at 1.99 and 1 at 2.27 Å)", "In": "6 F (4 at 2.05 and 2 at 2.12 Å) [InF₆ octahedron, angles 83 to 97°]", "F1": "2 In at 2.12 Å and 1 Zn at 2.27 Å", "F2": "1 Zn at 1.99 Å and 1 In at 2.05 Å (Zn–F–In 144°)", "F3": "1 Zn at 1.91 Å and 1 In at 2.05 Å (Zn–F–In 159°)"}, "shortest_distances_of_other_pairs_Å": {"Zn–In": 3.65, "In–In": 3.93, "Zn–Zn": 3.94}, "lowest_mixture_of_other_formulas": [{"formula": "InF3", "space_group": "R-3c", "share_of_atoms": 0.571, "formation_energy_eV_per_atom": -2.804, "structure_is_from": "the Materials Project"}, {"formula": "ZnF2", "space_group": "P4_2/mnm", "share_of_atoms": 0.429, "formation_energy_eV_per_atom": -2.591, "structure_is_from": "the Materials Project"}], "energy_above_that_mixture_meV_per_atom": 62}, "structure": {"cell": {"a": 8.727, "b": 6.372, "c": 7.867, "beta": 116.87}, "sites": [["Zn", "4e", 0, 0.482, 0.25], ["In", "4a", 0, 0, 0], ["F", "4e", 0, 0.1262, 0.25], ["F", "8f", 0.0355, 0.3082, 0.9517], ["F", "8f", 0.2583, 0.0605, 0.6504]], "relaxed_in": "r²SCAN", "before_relaxation": {"source": "a guess, made by putting other elements into a known structure and scaling its cell", "space_group": "C2/c", "cell": {"a": 8.929, "b": 6.492, "c": 7.753, "beta": 115.49}, "sites": [["Zn", "4e", 0, 0.4657, 0.25], ["In", "4a", 0, 0, 0], ["F", "4e", 0, 0.1042, 0.25], ["F", "8f", 0.0195, 0.3044, 0.9674], ["F", "8f", 0.2432, 0.0372, 0.6307]]}}, "notes_on_the_results": {"notes": ["DFT reaches this structure both by itself and after a learned potential has taken the relaxation's first steps. No distortion of lower symmetry was looked for, except any that an order of spins or orbitals brings, so the crystal may be unstable against one.", "Through its 5 F, Zn shares corners with 6 In. Through its 6 F, In shares corners with 6 Zn and 2 In (In–F–In 136°).", "No moments survive from a start with parallel spins.", "The band gap is direct, at Γ."]}, "run_times": {"relaxation_and_ground_state": ["The learned potential PET-MAD, first guess at the structure, which DFT may not use (14 atoms): 17 s on 4 vCPUs (AMD EPYC).", "r²SCAN single point, 3 runs (14 atoms): from 13 s (63 k-points, spin-polarised) to 19 s (192 k-points) on 4 vCPUs (AMD EPYC), summing to 45 s.", "r²SCAN relaxation (14 atoms, 63 k-points, 6 steps): 7 s on 16 vCPUs (AMD EPYC).", "r²SCAN relaxation (14 atoms, 32 k-points, 6 steps): 13 s on 4 vCPUs (AMD EPYC).", "r²SCAN single point with band energies (14 atoms, 60 k-points, bands at 120 k-points): 8 s on 16 vCPUs (AMD EPYC).", "r²SCAN single point with band energies (14 atoms, 60 k-points, bands at 5 k-points): 8 s on 4 vCPUs (AMD EPYC).", "Together these used 9.5 vCPU-minutes."]}}